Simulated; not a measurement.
{"formula": "Cs2KInBr6", "space_group": "P2_1/c", "property": "band gap under pressure", "method": {"name": "r²SCAN+rVV10, from cells of slightly less and more volume with the shape and atoms relaxed, at 0 K", "program": "dft", "known_error": "In our tests of r²SCAN on nine mostly stiff crystals without moments, the gap's dE/d ln V was on average 1.0 eV from the measured one and its dE/dP 7 meV per GPa, though a soft crystal's error per GPa can be many times that."}, "notes": ["The remaining notes are on the crystal's structure and ground state.", "The gap of a halide in r²SCAN+rVV10 is typically 25 to 35% too narrow, by our tests."], "values": {"gap_slope_with_pressure_meV_per_GPa": 136, "gap_slope_with_log_volume_eV": -2.43, "least_direct_gap_slope_with_log_volume_eV": -2.47, "hydrostatic_bulk_modulus_GPa": 17.9}, "structure": {"cell": {"a": 8.05, "b": 8.047, "c": 14.041, "beta": 125.17}, "sites": [["Cs", "4e", 0.2598, 0.0423, 0.7503], ["K", "2a", 0, 0, 0], ["In", "2d", 0.5, 0, 0.5], ["Br", "4e", 0.2167, -0.0042, 0.2692], ["Br", "4e", 0.2612, 0.6919, 0.0298], ["Br", "4e", 0.3332, 0.2279, 0.0224]], "relaxed_in": "r²SCAN+rVV10", "starting_structure": "a calculated one from the Alexandria database"}, "ground_state": {"method": "r²SCAN+rVV10", "program": "dft", "energy_above_hull_meV_per_atom": 17, "band_gap_eV": 3.23, "magnetic_order": "none"}, "notes_on_the_results": {"notes": ["With 2% less and more volume (steps of 0.02 in ln V), and the shape and atoms relaxed, the pressure changes by +0.38 and −0.34 GPa, which is a bulk modulus of 17.9 GPa. Each 1% of volume changes a by 0.22%, b by 0.48% and c by 0.19%, and the angles too.", "The r²SCAN+rVV10 gap changes by +50 meV when squeezed and by −47 meV when stretched, so dE/d ln V is −2.43 eV and dE/dP is 135.9 meV per GPa.", "The least direct gap changes by +52 meV when squeezed and by −47 meV when stretched, so its dE/d ln V is −2.47 eV and its dE/dP is 138.0 meV per GPa."]}, "run_times": {"this_property": ["r²SCAN+rVV10 relaxation in a fixed cell, 9 runs (20 atoms, 60 k-points): from 18 s (2 steps) to 66 s (4 steps) on 16 vCPUs (Intel Xeon), summing to 5.0 min.", "r²SCAN+rVV10 single point with band energies, 3 runs (20 atoms, 18 k-points): from 11 s to 37 s (both of those: bands at 22 k-points) on 16 vCPUs (Intel Xeon), summing to 73 s.", "Together these used 99 vCPU-minutes."]}}